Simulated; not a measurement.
{"formula": "ErNiBC", "space_group": "P4/nmm", "property": "Seebeck coefficient against doping and temperature", "of": {"carriers": "electrons"}, "method": {"name": "Boltzmann equation at a constant relaxation time, on r²SCAN's bands with spin–orbit coupling", "program": "VASP 6.6.1 and BoltzTraP2 26.3.1", "known_error": "In our tests on six undoped semimetals at 300 K, it had the wrong sign in four, and missed the measured coefficients by 9 to 177 μV/K. In later tests with our DFT code on ScAs and WSi₂, whose bands overlap by over 1 eV, it had the right signs, and missed their small coefficients by up to 7 μV/K. Our only test on a doped crystal whose bands overlap by over 0.1 eV in r²SCAN was Cu₃SbSe₄, which is really a semiconductor, and there it missed measured coefficients by up to 340 μV/K."}, "notes": ["The bands are VASP's, with its own PAW files, since our DFT code can't give spin–orbit coupling with the PAW files that we made to hold 4f in the core. So their gap without the coupling can differ from the ground state's.", "Each mass is that of one parabolic band with as many electrons and the same conductivity or Seebeck coefficient. Those are of the electrons alone, and count the undoped crystal's own among them.", "The values without an axis are for grains of all orientations side by side.", "While one sign of carrier conducts, the coefficient depends on how the relaxation time changes with energy, and not on its length. The second set of values has scattering in proportion to the density of states, which in doped crystals missed measurements by more, nearly always falling short, and sometimes had the wrong sign. Among undoped semimetals it had the measured sign in CoSi, NbP, NbAs, TaAs and ScAs, but on r²SCAN's bands not in Fe₂VAl.", "Doping only moves the Fermi level in the static crystal's bands, which is crude at 10²¹ per cm³. Phonon drag and polarons are left out, and whether the crystal can be so doped or so heated isn't calculated.", "The remaining notes are on the crystal's structure and ground state.", "Er is calculated as trivalent, with its 4f electrons held in the core, so their moment and levels are left out. Its PAW file is pslibrary's, regenerated with an added f projector that was set by agreement with VASP."], "caution": "Some of these results are doubtful; see the notes after them.", "values": {"net_doping_per_cm3": [1e+18, 1e+19, 1e+20, 1e+21], "seebeck_coefficient_microvolt_per_K": {"300 K": [-2, -2, -2, 2], "600 K": [-4, -4, -3, -1], "900 K": [-7, -7, -6, -6]}, "seebeck_coefficient_with_scattering_by_density_of_states_microvolt_per_K": {"300 K": [9, 10, 10, 17], "600 K": [18, 18, 18, 25], "900 K": [19, 19, 20, 26]}, "seebeck_coefficient_by_axis_microvolt_per_K": {"a": {"300 K": [0, 0, 1, 5], "600 K": [0, 0, 1, 2], "900 K": [-2, -2, -2, -5]}, "c": {"300 K": [-7, -7, -7, -3], "600 K": [-12, -12, -11, -5], "900 K": [-16, -15, -15, -9]}}, "conductivity_over_relaxation_time_1e18_per_ohm_m_s": {"300 K": [260, 260, 260, 260], "600 K": [250, 250, 250, 250], "900 K": [250, 250, 250, 250]}, "conductivity_over_relaxation_time_by_axis_1e18_per_ohm_m_s": {"a": {"300 K": [260, 260, 260, 250], "600 K": [250, 250, 250, 250], "900 K": [250, 250, 250, 250]}, "c": {"300 K": [260, 260, 260, 270], "600 K": [250, 250, 250, 260], "900 K": [250, 250, 250, 260]}}, "undoped_seebeck_coefficient_microvolt_per_K": {"300 K": -2, "600 K": -4, "900 K": -7}, "undoped_seebeck_coefficient_with_scattering_by_density_of_states_microvolt_per_K": {"300 K": 9, "600 K": 18, "900 K": 19}, "undoped_seebeck_coefficient_by_axis_microvolt_per_K": {"a": {"300 K": 0, "600 K": 0, "900 K": -2}, "c": {"300 K": -7, "600 K": -12, "900 K": -16}}, "undoped_conductivity_over_relaxation_time_1e18_per_ohm_m_s": {"300 K": 260, "600 K": 250, "900 K": 250}, "undoped_conductivity_over_relaxation_time_by_axis_1e18_per_ohm_m_s": {"a": {"300 K": 260, "600 K": 250, "900 K": 250}, "c": {"300 K": 260, "600 K": 250, "900 K": 250}}, "undoped_carriers_of_each_sign_per_cm3": {"300 K": 2.2e+21, "600 K": 2.3e+21, "900 K": 2.3e+21}, "fermi_level_above_the_conduction_band_bottom_eV": {"300 K": [0.66, 0.66, 0.67, 0.73], "600 K": [0.66, 0.66, 0.66, 0.73], "900 K": [0.65, 0.65, 0.66, 0.72]}, "conductivity_mass_in_electron_masses": {"300 K": [0.67, 0.67, 0.68, 0.74], "600 K": [0.68, 0.68, 0.68, 0.74], "900 K": [0.68, 0.68, 0.69, 0.73]}, "seebeck_mass_in_electron_masses": {"300 K": [0.67, 0.67, 0.68, 0.85], "600 K": [0.8, 0.8, 0.82, 1.1], "900 K": [0.96, 0.96, 0.98, 1.2]}, "highest_power_factor_over_relaxation_time_1e10_W_per_m_K2_s": {"300 K": 0.14, "600 K": 0.32, "900 K": 1.1}, "doping_at_that_power_factor_per_cm3": {"300 K": 1e+17, "600 K": 1e+17, "900 K": 1e+17}, "seebeck_coefficient_at_that_power_factor_microvolt_per_K": {"300 K": -2, "600 K": -4, "900 K": -7}, "overlap_of_these_bands_eV": 1.23}, "structure": {"origin_choice": 2, "cell": {"a": 3.531, "c": 7.51}, "sites": [["Er", "2c", 0.25, 0.25, 0.336], ["Ni", "2a", 0.75, 0.25, 0], ["B", "2c", 0.25, 0.25, 0.8532], ["C", "2c", 0.25, 0.25, 0.6547]], "relaxed_in": "r²SCAN", "starting_structure": "a calculated one from the Open Quantum Materials Database"}, "ground_state": {"method": "r²SCAN", "program": "our DFT code", "energy_above_hull_meV_per_atom": 0, "magnetic_order_without_4f_moments": "none"}, "notes_on_the_results": {"notes": ["The undoped crystal's own electrons and holes change the coefficient by 10 μV/K or more up to 10²¹ per cm³ at 300 K, up to 10²¹ at 600 K and up to 10²¹ at 900 K, and the second set's often at heavier doping and lower temperature too. Those values, of which some even have their sign reversed, hang on the overlap, and on giving electrons and holes the same relaxation time. r²SCAN can close a real gap.", "The bands have an overlap of 1.23 eV, against an overlap of 1.16 eV without spin–orbit coupling. A narrow gap or an overlap can change much with the method, and these results with it. The 4f electrons of Er are held in the core. That leaves out their moments, which would scatter the carriers, and their levels, which may lie in the gap and trap them.", "Within 0.3 eV of their bottom, the conduction bands have minima at a point near k = (0.44, 0.44, 0.5) (4 valleys). Here k is in the reciprocal axes of the conventional cell. Valleys with a barrier of under 15 meV between them count as one.", "BoltzTraP2 interpolated the bands from 758 k-points that symmetry leaves distinct, and misses further points in and around the overlap by about 5 meV.", "If the real crystal has a gap, even HSE06 may leave it too narrow or closed, since the structure was relaxed without one, which can move the bonds that set it.", "The undoped values hang on the overlap, and the coefficient above all on the assumption that electrons and holes have the same relaxation time. At 300, 600 and 900 K the two sets disagree even in its sign, so the bands alone don't settle it.", "The highest power factor is sought among the dopings of 10¹⁷ to 10²¹ per cm³ that give the coefficient the carriers' own sign, and leave the Fermi level within 0.5 eV of the overlap. At 300, 600 and 900 K it is still rising at one of those limits. At 300, 600 and 900 K its coefficient is under 100 μV/K in size, so the carriers' own conduction of heat would leave a poor thermoelectric."]}, "run_times": {"this_property": ["VASP, r²SCAN single point, 2 runs (8 atoms): 61 s (75 k-points, light settings) and 4.1 min (486 k-points) on 4 vCPUs (AMD EPYC).", "VASP, r²SCAN single point with band energies (8 atoms, 486 k-points, bands at 126 k-points): 7.1 min on 4 vCPUs (Intel Xeon).", "VASP, r²SCAN+SOC single point with band energies, 4 runs (8 atoms, 576 k-points): from 16 min (bands at 50 k-points) to 56 min (bands at 251 k-points) on 16 vCPUs, summing to 2.5 h.", "BoltzTraP2, band interpolation and Boltzmann transport (8 atoms, 24 bands, 758 irreducible k-points): 34 s on 4 vCPUs (AMD EPYC).", "BoltzTraP2, band interpolation and search for valleys (8 atoms, 24 bands, 758 irreducible k-points): 22 s on 4 vCPUs (AMD EPYC).", "Together these used 40 vCPU-hours."]}}